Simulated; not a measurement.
{"formula": "Ag3SnCl7", "space_group": "Cm", "property": "Bader charges", "method": {"name": "r²SCAN+rVV10, with Bader's analysis of the density", "program": "our DFT code", "known_error": "In our tests on over 100 crystals, our DFT code's and VASP's mean charges of an element differed by 0.01 e in the median, and by about 0.3 e at most, in perchlorates, where our DFT code's match a calculation with all the electrons."}, "notes": ["A Bader charge is not an oxidation state: in a salt it's usually smaller, and in an alloy it also counts how the atoms share the space.", "Our own script averages the atoms' charges, and gives any maximum of the density on a bond between two like atoms of a non-metal or metalloid to those atoms.", "The values leave out spin–orbit coupling.", "The remaining notes are on the crystal's structure and ground state.", "r²SCAN+rVV10 puts Cu's and Ag's filled d levels too high, so such a compound's gap is typically 1 to 2 eV too narrow, and can close."], "caution": "The crystal's structure or ground state is in some doubt; see the notes after the results.", "values": {"mean_charges_e": {"Ag": 0.63, "Sn": 2.1, "Cl": -0.57}, "mean_basin_volumes_Å3": {"Ag": 21.5, "Sn": 12.7, "Cl": 26.5}}, "structure": {"cell": {"a": 8.486, "b": 10.08, "c": 6.357, "beta": 104.87}, "sites": [["Ag", "2a", 0, 0, 0], ["Ag", "4b", 0.0451, 0.2545, 0.4313], ["Sn", "2a", 0.5275, 0, 0.9174], ["Cl", "2a", 0.0268, 0, 0.4061], ["Cl", "2a", 0.3298, 0, 0.1349], ["Cl", "2a", 0.7337, 0, 0.7011], ["Cl", "4b", 0.1844, 0.3209, 0.1388], ["Cl", "4b", 0.3754, 0.1775, 0.6865]], "relaxed_in": "r²SCAN+rVV10", "starting_structure": "a calculated one from the Alexandria database"}, "ground_state": {"method": "r²SCAN+rVV10", "program": "our DFT code", "energy_above_hull_meV_per_atom": 57, "magnetic_order": "none"}, "notes_on_the_results": {"notes": ["The remaining notes are on the crystal's structure and ground state.", "The crystal's relaxation moved far from the starting structure.", "Started from a learned potential's guess instead, DFT relaxes the crystal into another form, with space group Cm and 24.95 Å³ per atom, which is 3 meV per atom lower."]}, "run_times": {"this_property": ["Our DFT code, r²SCAN+rVV10 single point with Bader charges (11 atoms, 144 k-points): 7 s on 16 vCPUs (AMD EPYC)."]}}